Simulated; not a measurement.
{"formula": "TlTaS3", "space_group": "Pnma", "property": "relaxed structure and ground state", "method": {"name": "PBE", "program": "VASP 6.6.1", "in_general": "The crystal is relaxed with density functional theory in VASP, a plane-wave PAW code, using PBE, a GGA functional, with spin. DFT starts from a learned potential's guess (PET-MAD or PET-OMat) where that lies near the starting structure, and from the starting structure too where the guess goes far. A few collinear magnetic orders are tried wherever a moment survives, and the relaxation keeps the starting symmetry unless such an order lowers it. All this is at 0 K, for perfectly ordered crystals, without zero-point energy, spin–orbit coupling, a Hubbard U or long-range dispersion forces. VASP gives the energies, forces and stresses, and our own optimiser moves the atoms and the cell, with the stress corrected for the finite cutoff.", "caveats": ["Spin–orbit coupling, which is left out, may narrow or close this gap. In our tests on 202 insulators with thallium, pooled over methods from PBE and r²SCAN to hybrids and G₀W₀, it took 0.15 eV off the gap in the median, and up to 1.0."]}, "structure": {"cell": {"a": 9.469, "b": 3.526, "c": 14.698}, "sites": [["Tl", "4c", 0.012, 0.25, 0.1732], ["Ta", "4c", 0.3416, 0.25, 0.9304], ["S", "4c", 0.2534, 0.25, 0.7876], ["S", "4c", 0.3054, 0.25, 0.4985], ["S", "4c", 0.4774, 0.25, 0.0961]], "relaxed_in": "PBE", "starting_structure": "a measured one from the Crystallography Open Database", "before_relaxation": {"space_group": "Pnma", "cell": {"a": 9.228, "b": 3.503, "c": 14.209}, "sites": [["Tl", "4c", 0.0272, 0.25, 0.1708], ["Ta", "4c", 0.3393, 0.25, 0.9306], ["S", "4c", 0.2454, 0.25, 0.7854], ["S", "4c", 0.3105, 0.25, 0.5015], ["S", "4c", 0.4758, 0.25, 0.1]]}}, "values": {"volume_Å3_per_atom": 24.54, "density_g_per_cm3": 6.52, "formation_energy_eV_per_atom": -0.8, "band_gap_eV": 0.63, "least_direct_gap_eV": 0.65, "magnetic_order": "none"}, "measured": ["Measured at an unlisted temperature: a = 9.228 Å, b = 3.503 Å and c = 14.209 Å (Teske et al., Zeitschrift für anorganische und allgemeine Chemie 628, 1511, 2002; COD 1535386). The relaxed volume is 6.8% larger. In the measured cell, the relaxed fractional coordinates put every atom within 0.15 Å of its measured place."], "notes_on_the_results": {"notes": ["Relaxed TlTaS₃: space group Pnma, 20 atoms in the primitive cell, 24.54 Å³ per atom, 6.52 g/cm³", "Neighbours: Tl has 8 S at 3.12 to 3.56 Å and 2 Tl at 3.53 Å. Ta has 6 S at 2.26 to 2.75 Å [TaS₆ octahedron, uneven bonds, angles 79 to 100°]. S1 has 1 Ta at 2.26 Å and 4 Tl (2 at 3.12 and 2 at 3.30 Å). S2 has 2 Ta at 2.46 Å (92° apart) and 3 Tl (1 at 3.19 and 2 at 3.56 Å). S3 has 3 Ta (2 at 2.49 and 1 at 2.75 Å) and 1 Tl at 3.41 Å. The shortest Ta–Ta distance is 3.53 Å.", "Formation energy: −0.800 eV per atom, from hcp Tl (space group P6_3/mmc), bcc Ta (space group Im-3m) and orthorhombic S₈ (space group Fddd).", "Magnetism: no moments survive from a start with parallel spins.", "Band gap (PBE): 0.63 eV, indirect, from a point near k = (0.1, 0, 0) to a point near k = (0.27, 0, 0). At their nearest, the two edges' k-points lie 0.11 Å⁻¹ apart. The least direct gap is 0.65 eV, at a point near k = (0.16, 0, 0). Spin–orbit coupling, which is left out, may narrow or close this gap. In our tests on 202 insulators with thallium, pooled over methods from PBE and r²SCAN to hybrids and G₀W₀, it took 0.15 eV off the gap in the median, and up to 1.0. Here k is in the reciprocal axes of the conventional cell."]}, "run_times": {"this_calculation": ["VASP, PBE single point, 2 runs (20 atoms): 89 s (12 k-points, spin-polarised, light settings) and 3.2 min (64 k-points) on 32 vCPUs (AMD EPYC).", "The learned potential PET-OMat, finite-difference Hessian to precondition DFT's relaxation, 2 runs (20 atoms): 8 to 12 s each on 4 vCPUs.", "VASP, PBE relaxation, 2 runs (20 atoms): 6.7 min (40 k-points, 3 steps) and 6.9 min (20 k-points, 6 steps) on 32 vCPUs (AMD EPYC).", "VASP, PBE single point with band energies (20 atoms, 40 k-points, bands at 105 k-points): 7.0 min on 32 vCPUs (AMD EPYC).", "Together these used 14 vCPU-hours."]}}